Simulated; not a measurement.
{"formula": "MgNiGe2O6", "space_group": "C2/c", "property": "Bader charges", "method": {"name": "r²SCAN+U (U = 2.4 eV on Ni), with Bader's analysis of the density", "program": "our DFT code", "known_error": "In our tests on over 100 crystals, our DFT code's and VASP's mean charges of an element differed by 0.01 e in the median, and by about 0.3 e at most, in perchlorates, where our DFT code's match a calculation with all the electrons."}, "notes": ["A Bader charge is not an oxidation state: in a salt it's usually smaller, and in an alloy it also counts how the atoms share the space.", "Our own script averages the atoms' charges, and gives any maximum of the density on a bond between two like atoms of a non-metal or metalloid to those atoms.", "The remaining notes are on the crystal's structure and ground state.", "In our tests on oxides of divalent Mn or Ni, the gap in r²SCAN with a U was mostly too narrow, by up to 1.8 eV.", "r²SCAN+U can choose the wrong magnetic order, or give one to a crystal that really has none."], "structure": {"cell": {"a": 10.534, "b": 8.825, "c": 5.483, "beta": 113.36}, "sites": [["Mg", "4e", 0, 0.2416, 0.25], ["Ni", "4e", 0, 0.5916, 0.25], ["Ge", "8f", 0.2097, 0.0929, 0.7064], ["O", "8f", 0.1104, 0.4078, 0.1581], ["O", "8f", 0.1179, 0.2585, 0.6551], ["O", "8f", 0.1458, 0.0468, 0.3595]], "relaxed_in": "r²SCAN+U (U = 2.4 eV on Ni)", "starting_structure": "a calculated one from the Alexandria database"}, "values": {"mean_charges_e": {"Mg": 1.77, "Ni": 1.39, "Ge": 2.47, "O": -1.35}, "mean_basin_volumes_Å3": {"Mg": 4.9, "Ni": 9.0, "Ge": 7.9, "O": 14.5}}, "ground_state": {"method": "r²SCAN+U", "program": "our DFT code", "energy_above_hull_meV_per_atom": 54, "magnetic_order": "antiferromagnetic"}, "notes_on_the_results": {"notes": ["The remaining notes are on the crystal's structure and ground state.", "Another structure of this formula, one from the Materials Project in space group C2/c too but with its atoms arranged differently, lies 41 meV per atom below the crystal."]}, "run_times": {"this_property": ["Our DFT code, r²SCAN+U single point with Bader charges (40 atoms, 90 k-points, spin-polarised): 55 s on 16 vCPUs (AMD EPYC)."]}}